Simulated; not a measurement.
{"formula": "C14H14N12O6Zn", "space_group": "P-1", "property": "point defect", "of": {"defect": "C vacancy", "site_is_one_of": [["C", "2i", 0.1553, 0.2563, 0.4936], ["C", "2i", 0.1636, 0.8841, 0.7275], ["C", "2i", 0.1699, 0.7959, 0.5887], ["C", "2i", 0.1616, 0.164, 0.3561], ["C", "2i", 0.1993, 0.5989, 0.1982], ["C", "2i", 0.2153, 0.7873, 0.1438], ["C", "2i", 0.3308, 0.3354, 0.6133]]}, "method": {"name": "HSE06 supercell at one k-point, with the atoms held where r²SCAN+rVV10 left them after a search in PBEsol, and corrected for its size", "program": "VASP 6.6.1, with our DFT code for the band gap and the permittivities, and pydefect 0.10.1 for the correction"}, "notes": ["VASP then ran HSE06 on one of the defect's structures and on the perfect cell, with the atoms held. Those are the states that were stable in r²SCAN or might become so, and the hybrid hasn't tested any other charge. The valence-band top is the perfect cell's highest level, moved by r²SCAN's step from its k-point to the true top, and the gap of 4.1 eV is HSE06's by our DFT code.", "Only the nearest neighbours are listed, so longer bonds may be left out.", "The remaining notes are on the crystal's structure and ground state.", "The gap in r²SCAN+rVV10 is typically 20 to 30% too narrow, by our tests."], "caution": "Some of these results are doubtful; see the notes after them.", "structure": {"cell": {"a": 7.336, "b": 7.934, "c": 8.598, "alpha": 90.79, "beta": 95.72, "gamma": 115.65}, "sites": [["Zn", "1a", 0, 0, 0], ["C", "2i", 0.1553, 0.2563, 0.4936], ["C", "2i", 0.1636, 0.8841, 0.7275], ["C", "2i", 0.1699, 0.7959, 0.5887], ["C", "2i", 0.1616, 0.164, 0.3561], ["C", "2i", 0.1993, 0.5989, 0.1982], ["C", "2i", 0.2153, 0.7873, 0.1438], ["C", "2i", 0.3308, 0.3354, 0.6133], ["O", "2i", 0.0553, 0.7741, 0.0635], ["O", "2i", 0.3107, 0.1684, 0.0032], ["O", "2i", 0.3739, 0.9328, 0.1838], ["N", "2i", 0.0106, 0.723, 0.4793], ["N", "2i", 0.0029, 0.0973, 0.245], ["N", "2i", 0.3517, 0.4566, 0.7333], ["N", "2i", 0.3931, 0.6037, 0.2583], ["N", "2i", 0.4735, 0.5074, 0.1868], ["N", "2i", 0.491, 0.2967, 0.6158], ["H", "2i", 0.0993, 0.5625, 0.2908], ["H", "2i", 0.1335, 0.4911, 0.1021], ["H", "2i", 0.2944, 0.9428, 0.8153], ["H", "2i", 0.2948, 0.1446, 0.3349], ["H", "2i", 0.3067, 0.7837, 0.5658], ["H", "2i", 0.359, 0.2957, 1.0497], ["H", "2i", 0.3649, 0.1005, 0.0764]], "relaxed_in": "r²SCAN+rVV10", "starting_structure": "a measured one from the Crystallography Open Database"}, "values": {"host_band_gap_eV": 4.14, "stable_charges": [0], "transition_levels": []}, "ground_state": {"method": "r²SCAN+rVV10", "program": "our DFT code", "energy_above_hull_meV_per_atom": 254, "magnetic_order": "none"}, "notes_on_the_results": {"notes": ["Charges from +2 to −2 were calculated, in a supercell of 141 atoms whose images lie 11.2 Å apart. There, at one mean-value k-point, away from Γ, VASP relaxed 17 defect structures with PBEsol, and then, with r²SCAN+rVV10, the best at each charge that the defect held. A relaxation stops, often at its first step in the second functional, once it is predicted to gain under 4 meV more in the first or 8 meV in the second, and that gain is counted. One that runs out of steps may have up to 50 meV left. The size correction (after Kumagai and Oba) uses a static permittivity of 3.0 to 4.7 by axis. Of the seven sites that C has, only three were calculated.", "The defect is neutral at every Fermi level, with no level found in the gap. No positive state was found to be stable in the gap. No negative state was found to be stable in the gap.", "Counting from the valence-band top, the study from r²SCAN+rVV10's energies, in the same gap, has no level in the gap.", "At a charge of 0, one H atom nearby moves 1.6 Å, into the empty site, and then has 1 N at 1.01 Å, and 3 atoms have between them formed 1 H–N bond of 1.01 Å and 1 C–N bond of 1.36 Å.", "It didn't settle on every site, so a lower one may have been missed.", "HSE06 often makes so wide a gap too narrow, by a few tenths of an eV or, in the widest, by over 2 eV, so levels may lie further from one edge or both than is given, and one just inside the true gap may be missed.", "The remaining notes are on the crystal's structure and ground state.", "Its volume ends 7% smaller than in the measured structure from which it began. The calculation leaves out thermal and zero-point expansion."], "on_the_method": {"known_error": "This sort of defect wasn't checked systematically, but donors' levels deeper than 0.1 eV were 0.3 eV from measured ones on average, and anion vacancies' 0.5 eV."}}, "run_times": {"this_property": ["Our DFT code, r²SCAN single point, 2 runs (47 atoms): 8 s (3×3×3 k-mesh) and 25 s (100 k-points) on 16 vCPUs (AMD EPYC).", "Our DFT code, r²SCAN single point with band energies, 3 runs (47 atoms, 3×3×3 k-mesh): from 10 s (bands at 15 k-points) to 32 s (bands at 108 k-points) on 16 vCPUs (AMD EPYC), summing to 63 s.", "Our DFT code, HSE06 single point with band energies (47 atoms, 18 k-points, bands at 4 k-points): 4.7 min on 16 vCPUs (Intel Xeon).", "Our DFT code, r²SCAN single point with band energies (47 atoms, 48 k-points, bands at 4 k-points): 6 s on 16 vCPUs (AMD EPYC).", "Our DFT code, r²SCAN DFPT Γ-point phonons, permittivity and Born charges with their ground state (47 atoms, 3×3×3 k-mesh, further k-points of its own for the field's response): 2.8 min on 16 vCPUs (Intel Xeon).", "pydefect, finite-size charge corrections, 16 runs: 2 to 3 s each on 4 vCPUs, summing to 34 s.", "Its runs, timed or not, include those on the perfect crystal, and the semilocal search for the defect's structures."]}}